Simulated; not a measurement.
{"formula": "Sm2Zr2O7", "space_group": "Fd-3m", "property": "Bader charges", "method": {"name": "r²SCAN, with Bader's analysis of the density", "program": "our DFT code", "known_error": "In our tests on ten compounds of lanthanides with 4f in the core, our DFT code's charge on the lanthanide was 0.03 to 0.08 e higher than VASP's, and no other element's differed by more."}, "notes": ["A Bader charge is not an oxidation state: in a salt it's usually smaller, and in an alloy it also counts how the atoms share the space.", "Our own script averages the atoms' charges, and gives any maximum of the density on a bond between two like atoms of a non-metal or metalloid to those atoms.", "The remaining notes are on the crystal's structure and ground state.", "Sm is calculated as trivalent, with its 4f electrons held in the core, so their moment and levels are left out. Its PAW file is pslibrary's, regenerated with an added f projector that was set by agreement with VASP.", "Sm's empty 4f level may really lie below the conduction band, and narrow the gap.", "The gap in r²SCAN is usually too narrow, unless a real 4f level lies inside it."], "caution": "The crystal's structure or ground state is in some doubt; see the notes after the results.", "values": {"mean_charges_e": {"Sm": 2.24, "Zr": 2.68, "O": -1.41}, "mean_basin_volumes_Å3": {"Sm": 15.3, "Zr": 10.1, "O": 14.1}}, "structure": {"origin_choice": 2, "cell": {"a": 10.619}, "sites": [["Sm", "16c", 0, 0, 0], ["Zr", "16d", 0.5, 0.5, 0.5], ["O", "8a", 0.125, 0.125, 0.125], ["O", "48f", 0.4133, 0.125, 0.125]], "relaxed_in": "r²SCAN", "starting_structure": "a calculated one from the Materials Project"}, "ground_state": {"method": "r²SCAN", "program": "our DFT code", "energy_above_hull_meV_per_atom": 0, "magnetic_order_without_4f_moments": "none"}, "notes_on_the_results": {"notes": ["The remaining notes are on the crystal's structure and ground state.", "Learned potentials relaxed some other structures of this formula and put them higher, and DFT didn't calculate them, so one may still be lower."]}, "run_times": {"this_property": ["Our DFT code, r²SCAN single point with Bader charges (22 atoms, 5×5×5 k-mesh): 19 s on 4 vCPUs (AMD EPYC)."]}}